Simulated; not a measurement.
{"formula": "C6H12O2", "space_group": "P-1", "property": "orbital make-up of the electronic states", "method": {"name": "r²SCAN+rVV10, with Löwdin's projections of the states", "program": "our DFT code", "known_error": "In our tests on 61 crystals, our DFT code and VASP agreed within 0.05 eV on a centre and 1 point on a share nine times in ten, but another choice of orbitals often changes a share by 10 to 60% of itself, and typically moves a centre by 0.1 eV, or by 0.3 for an early metal's d and 0.7 for a metal's p."}, "notes": ["Our DFT code projects the states on free atoms' orbitals, made orthogonal by Löwdin's method, and our own script averages over energy, so counts and shares are approximate.", "A shell's centre is the mean energy of the middle 80% of its filled states, over all its element's atoms, and its marks are the means around their 10% and 90% points. Its count includes its share of the bonds, so a formally empty shell has one too.", "What a shell has below the lowest energy that is counted, as in the 2s bands of N, O and F, is left out, so its count can be short.", "Energies are from the valence-band top, and states are counted down to −12 eV. A shell may have gaps between its marks, so its centre is a mean and needn't be a level. Weight in a distant band can pull a mark far out, and the centre too.", "The shares of the highest filled and the lowest empty state are means over any states that are degenerate with them. Those within 0.3 eV can differ, since a flatter band nearby can outweigh that state.", "The rest of the states lies in shells that aren't named, such as most elements' outer s, or in no orbital, as between the atoms.", "The remaining notes are on the crystal's structure and ground state.", "In a crystal of molecules, the gap in r²SCAN+rVV10 was typically 35 to 45% narrower than by G₀W₀ in our tests."], "structure": {"cell": {"a": 4.697, "b": 7.407, "c": 9.674, "alpha": 100.47, "beta": 95.2, "gamma": 98.62}, "sites": [["C", "2i", 0.0385, 0.3184, 0.1473], ["C", "2i", 0.0726, 0.5388, 0.7459], ["C", "2i", 0.1604, 0.5754, 0.3672], ["C", "2i", 0.2009, 0.7831, 0.9696], ["C", "2i", 0.2587, 0.064, 0.6949], ["C", "2i", 0.4275, 0.1916, 0.617], ["H", "2i", 0.0715, 0.6615, 0.451], ["H", "2i", 0.1267, 0.8893, 0.0451], ["H", "2i", 0.0375, 0.0189, 0.6427], ["H", "2i", 0.1287, 0.2196, 0.2031], ["H", "2i", 0.1777, 0.4454, 0.8015], ["H", "2i", 0.2404, 0.61, 0.6933], ["H", "2i", 0.2183, 0.3886, 0.1014], ["H", "2i", 0.2626, 0.1288, 0.8057], ["H", "2i", 0.2816, 0.686, 0.0297], ["H", "2i", 0.2912, 0.487, 0.4146], ["H", "2i", 0.3842, 0.8516, 0.9255], ["H", "2i", 0.3632, 0.9411, 0.6905], ["O", "2i", 0.3467, 0.6984, 0.2997], ["O", "2i", 0.3732, 0.1954, 0.4923]], "relaxed_in": "r²SCAN+rVV10", "starting_structure": "a measured one from the Crystallography Open Database"}, "values": {"filled_shells": {"C 2p": {"electrons_per_atom": 2.9, "centre_eV": -3.69, "lower_mark_eV": -7.1, "upper_mark_eV": -1.4}, "H 1s": {"electrons_per_atom": 0.7, "centre_eV": -3.91, "lower_mark_eV": -8.9, "upper_mark_eV": -1.3}, "O 2p": {"electrons_per_atom": 4.5, "centre_eV": -2.95, "lower_mark_eV": -7.1, "upper_mark_eV": -0.1}}, "shares_within_0.3_eV_of_the_valence_band_top_percent": {"O 2p": 84, "C 2p": 11, "H 1s": 2, "the rest": 2}, "shares_within_0.3_eV_of_the_conduction_band_bottom_percent": {"C 2p": 50, "O 2p": 31, "H 1s": 12, "the rest": 6}, "shares_of_the_highest_filled_state_percent": {"O 2p": 83, "C 2p": 13, "H 1s": 2, "the rest": 2}, "shares_of_the_lowest_empty_state_percent": {"C 2p": 50, "O 2p": 29, "H 1s": 13, "the rest": 8}}, "ground_state": {"method": "r²SCAN+rVV10", "program": "our DFT code", "energy_above_hull_meV_per_atom": 97, "magnetic_order": "none"}, "notes_on_the_results": {"notes": ["The remaining notes are on the crystal's structure and ground state.", "Its volume ends 8% smaller than in the measured structure from which it began. The calculation leaves out thermal and zero-point expansion.", "Another structure of this formula, a measured one (COD 4502413) in space group P2_1/c, made of separate C₆H₁₂O₂ molecules whose atoms are bonded differently, lies 6 meV per atom below the crystal."]}, "run_times": {"this_property": ["Our DFT code, r²SCAN+rVV10 single point with density of states (40 atoms, 72 k-points, 576-point k-mesh for the density of states): 47 s on 16 vCPUs (AMD EPYC)."]}}